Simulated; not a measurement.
{"material": "amorphous SiO₂/largely crystalline HfO₂ with an oxide layer of 75% Dy and 25% Ca", "family": "dipole layers between amorphous silica and largely crystalline hafnia", "design": {"dopant": "Ca", "codopant": "Dy", "share": 75}, "added_cations_1e14_per_cm2": {"Ca": 1.81, "Dy": 5.44}, "method": "Learned potentials made this structure. NEP89 quenched the two films, and PET-MAD relaxed them, and then, with every mass set to 25 u, melted the middle of the stack at 5000 K, held it at 3200 K for 4.5 ps, cooled it to 1400 K in 9 ps and then to 100 K, and relaxed it. r²SCAN in our DFT code at 500 eV (PAW, Γ point, dipole correction) then relaxed it for up to 12 steps, towards 0.12 eV/Å. Atoms tagged 0 stayed where the potentials put them, and those tagged 2 moved as one body. The undoped stacks' and crystalline oxides' values were calculated beforehand in our DFT code, with the same PAW files. A threshold shift is the vacuum step of a blank, which is the same stack with a layer of HfO₂, less this stack's. The learned potential is poor for open 4f shells, so it melted Y in place of Dy, and only the DFT relaxation tells the two apart. There Dy is trivalent, with its 4f electrons held in the core, so their levels are left out of the gap.", "check_against_measurements": "This method missed its check: for six elements, differences between mean shifts were 0.32 V off, where 0.25 was allowed and predicting no change gives 0.44. That supports a large change's direction, and not its size. The other quantities are unchecked. No measured shift was compared for Ca. Measured with Dy alone, in other stacks: about −0.25 V from a 1 nm cap, of which an unknown share reached the interface (Van Elshocht et al., Journal of Vacuum Science and Technology B 27, 209, 2009).", "limits": "There is no silicon channel, gate metal or fixed charge, and the layer was put at the interface by hand. The potentials have no explicit long-range electrostatics. PET-MAD's energies favour large dipoles more than r²SCAN's do, so it probably exaggerates differences between layers. The slab's free faces can set its gap. The melt's height is fixed by an assumed volume for each oxide, which the added thickness mostly repeats.", "note": "This is one small glass. Its step scatters from glass to glass by 0.6 to 1.2 V, depending on the layer, so only the mean of many is a prediction. A state's shares are as our DFT code divides it among the atoms, and another division would give other shares.", "caution": "Some of these results are doubtful; see the notes after them.", "zero_of_the_shifts": "The blank only adds HfO₂ to HfO₂, which should shift nothing, yet its vacuum step lies 0.26 ± 0.05 V from that of the stack with no layer, for an unknown cause. So the zero of these shifts is unsure by about that much, and those from the blank were mostly more negative than the measured ones.", "threshold_shift_of_all_cells_V": {"mean": -0.595, "standard_error": 0.078, "cells": 128, "mean_from_the_stack_with_no_layer": -0.33}, "r2SCAN": {"vacuum_step_hafnia_less_silica_eV": -0.48, "slab_gap_eV": 4.084, "highest_filled_state_shares": {"O": 0.95, "Si": 0.03, "Hf": 0.01, "Dy": 0.01, "Ca": 0.0}, "lowest_empty_state_shares": {"O": 0.4, "Si": 0.0, "Hf": 0.59, "Dy": 0.01, "Ca": 0.0}, "threshold_shift_V": -1.21, "largest_force_left_eV_per_angstrom": 0.111, "dopants": {"Ca": {"effective_coordination_number": 4.7, "oxygen_bond_angstrom": 2.358, "share_of_its_oxygens_on_Si": 0.55, "share_of_its_oxygens_on_Hf": 0.55}, "Dy": {"effective_coordination_number": 5.3, "oxygen_bond_angstrom": 2.259, "share_of_its_oxygens_on_Si": 0.38, "share_of_its_oxygens_on_Hf": 0.72}}, "Si_O_Si_bridges": 42, "oxygens_on_one_Si": 12, "O_O_bonds": 0}, "structure_from_the_learned_potentials": {"cell_angstrom": [10.5, 10.5, 29.0], "elements": "O O O O O O O O O Si O O Si Si O Si Si Si O O O O O O O Si O O O O O Si O O O O O O O O O O Si Si Si O Si O O O Si O O O Si Si O O Si Si Si O Si O Si Si O O Si O Si Si O Hf O O O O O O O Hf Hf O O O Hf Hf O Hf O O O Hf Hf O Hf O O O Hf O O O O O O Hf O O O O Hf O O Hf O Hf Hf O O O O Hf O Hf O O O O O Hf O Hf Hf O Hf Hf O Hf O Hf O O O O O Dy O O Dy O Ca Ca O Dy O O Dy O O Dy Dy", "tags": "1001000100101011101011011101100011011110001100100000001011101111101100002221211212211121211222111111121212112122211111221221121112222212212221221111111111111111111", "positions_angstrom": [[2.753, 3.104, 13.037], [7.977, 2.748, 7.052], [0.426, 9.484, 7.634], [3.544, 8.722, 13.436], [2.584, 2.646, 5.924], [4.185, 0.449, 6.386], [9.515, 9.741, 5.448], [1.715, 5.492, 10.111], [2.039, 4.202, 7.951], [7.746, 1.691, 8.247], [1.574, 0.871, 12.151], [6.371, 1.012, 7.791], [3.258, 1.813, 9.281], [0.568, 9.525, 6.008], [4.998, 4.34, 10.995], [5.076, 4.359, 9.381], [1.316, 6.421, 11.382], [9.56, 9.828, 8.422], [6.32, 10.433, 10.537], [1.297, 8.131, 5.51], [8.453, 5.944, 10.4], [3.894, 0.458, 9.898], [8.597, 4.931, 5.81], [0.024, 9.286, 12.543], [7.672, 2.005, 9.904], [2.577, 2.649, 14.619], [0.085, 3.268, 6.422], [5.702, 4.415, 13.477], [6.484, 6.422, 11.858], [8.351, 9.051, 7.666], [9.152, 0.88, 8.252], [5.559, 10.349, 7.044], [8.158, 3.287, 13.702], [8.381, 8.188, 11.818], [2.138, 6.81, 7.686], [2.342, 2.563, 10.366], [9.784, 9.603, 9.991], [6.254, 2.053, 12.334], [0.025, 7.223, 10.778], [9.245, 4.48, 8.394], [2.243, 1.184, 8.077], [7.773, 6.522, 7.762], [8.085, 6.542, 11.877], [3.75, 7.919, 12.076], [9.147, 3.828, 6.886], [1.614, 5.299, 5.628], [6.608, 2.996, 13.679], [8.038, 7.598, 5.425], [1.598, 0.23, 5.675], [6.657, 4.666, 9.021], [1.607, 3.85, 6.432], [4.051, 5.562, 8.944], [10.165, 6.702, 6.79], [6.602, 9.758, 5.904], [7.102, 1.132, 11.29], [1.216, 6.734, 6.351], [0.317, 3.092, 11.942], [1.156, 5.717, 12.78], [5.003, 9.774, 9.876], [2.69, 1.112, 6.507], [5.38, 5.326, 12.188], [2.346, 7.685, 11.349], [9.88, 8.579, 11.27], [4.662, 8.542, 10.875], [1.801, 2.453, 11.908], [8.066, 5.465, 8.942], [4.459, 2.9, 8.875], [8.384, 0.498, 12.037], [8.619, 6.443, 6.389], [5.19, 9.317, 8.275], [2.451, 5.576, 8.699], [8.099, 9.102, 6.055], [5.608, 4.128, 21.758], [4.139, 7.628, 23.145], [2.843, 2.382, 23.52], [1.982, 5.898, 19.854], [5.285, 9.378, 23.571], [9.431, 5.631, 19.087], [8.428, 10.334, 17.35], [8.138, 4.13, 21.568], [7.528, 0.27, 14.623], [6.725, 5.878, 22.049], [1.474, 2.381, 22.045], [1.451, 2.386, 19.999], [9.551, 8.958, 19.279], [9.449, 7.41, 17.08], [1.476, 9.38, 22.043], [0.53, 6.021, 17.098], [0.036, 2.378, 23.572], [2.397, 0.739, 19.221], [6.961, 4.212, 17.758], [2.844, 9.383, 23.518], [2.842, 5.884, 23.519], [4.138, 0.628, 23.148], [0.453, 2.466, 17.194], [2.931, 1.101, 14.85], [2.604, 3.95, 19.353], [9.35, 2.202, 16.092], [2.535, 2.065, 17.578], [7.099, 7.308, 17.798], [5.651, 5.822, 18.099], [2.888, 7.63, 21.561], [1.73, 9.446, 20.005], [5.283, 5.878, 23.571], [4.052, 2.201, 19.572], [8.093, 5.881, 23.524], [9.426, 2.618, 18.735], [7.643, 1.359, 16.171], [0.358, 4.131, 21.759], [6.124, 2.5, 15.175], [0.359, 7.63, 21.758], [0.037, 9.38, 23.571], [9.389, 7.63, 23.151], [0.568, 0.51, 18.061], [1.131, 4.25, 17.939], [8.157, 4.026, 19.338], [4.039, 10.086, 18.841], [8.789, 9.54, 13.834], [4.137, 4.127, 23.149], [8.139, 0.63, 21.566], [6.016, 1.036, 17.562], [8.095, 2.382, 23.526], [8.14, 7.629, 21.566], [10.23, 9.252, 17.214], [6.759, 9.689, 19.835], [6.726, 2.38, 22.051], [4.402, 7.372, 18.557], [7.88, 8.084, 14.627], [5.534, 6.078, 16.081], [2.888, 0.63, 21.562], [5.61, 0.63, 21.758], [9.391, 0.628, 23.149], [0.36, 0.63, 21.754], [1.474, 5.881, 22.045], [2.641, 7.757, 19.344], [5.285, 2.379, 23.575], [6.726, 9.379, 22.048], [5.517, 0.849, 19.531], [5.612, 7.629, 21.757], [9.388, 4.129, 23.152], [8.094, 9.382, 23.523], [8.436, 7.319, 19.292], [2.886, 4.13, 21.564], [0.036, 5.88, 23.573], [6.983, 2.265, 19.956], [1.358, 7.962, 17.816], [6.868, 5.827, 19.92], [7.906, 6.329, 15.706], [3.573, 3.709, 15.342], [8.734, 5.894, 13.156], [10.139, 4.272, 13.766], [4.172, 6.363, 12.615], [5.794, 9.061, 17.646], [10.015, 1.362, 10.853], [9.77, 5.163, 15.824], [4.597, 2.692, 16.941], [4.124, 4.494, 18.181], [1.969, 6.271, 15.841], [3.721, 5.815, 14.882], [1.075, 2.962, 15.153], [10.412, 9.672, 15.185], [8.91, 0.533, 19.471], [1.834, 10.024, 13.812]]}, "structure_after_r2SCAN": {"cell_angstrom": [10.5, 10.5, 29.0], "elements": "O O O O O O O O O Si O O Si Si O Si Si Si O O O O O O O Si O O O O O Si O O O O O O O O O O Si Si Si O Si O O O Si O O O Si Si O O Si Si Si O Si O Si Si O O Si O Si Si O Hf O O O O O O O Hf Hf O O O Hf Hf O Hf O O O Hf Hf O Hf O O O Hf O O O O O O Hf O O O O Hf O O Hf O Hf Hf O O O O Hf O Hf O O O O O Hf O Hf Hf O Hf Hf O Hf O Hf O O O O O Dy O O Dy O Ca Ca O Dy O O Dy O O Dy Dy", "tags": "1001000100101011101011011101100011011110001100100000001011101111101100002221211212211121211222111111121212112122211111221221121112222212212221221111111111111111111", "positions_angstrom": [[2.845, 3.249, 12.834], [7.977, 2.748, 7.052], [0.426, 9.484, 7.634], [3.484, 8.716, 13.423], [2.584, 2.646, 5.924], [4.185, 0.449, 6.386], [9.515, 9.741, 5.448], [1.72, 5.55, 10.111], [2.039, 4.202, 7.951], [7.746, 1.691, 8.247], [1.48, 1.033, 12.068], [6.371, 1.012, 7.791], [3.255, 1.857, 9.244], [0.568, 9.525, 6.008], [4.951, 4.326, 10.93], [5.075, 4.351, 9.328], [1.257, 6.545, 11.309], [9.56, 9.828, 8.422], [6.333, 10.499, 10.479], [1.297, 8.131, 5.51], [8.48, 5.885, 10.417], [3.904, 0.525, 9.883], [8.597, 4.931, 5.81], [-0.016, 9.325, 12.507], [7.649, 2.092, 9.861], [2.686, 2.938, 14.447], [0.085, 3.268, 6.422], [5.775, 4.641, 13.29], [6.374, 6.557, 11.555], [8.351, 9.051, 7.666], [9.152, 0.88, 8.252], [5.559, 10.349, 7.044], [8.167, 3.414, 13.203], [8.304, 8.276, 11.577], [2.138, 6.81, 7.686], [2.316, 2.644, 10.266], [9.816, 9.73, 9.988], [6.147, 2.126, 12.236], [-0.01, 7.321, 10.638], [9.245, 4.48, 8.394], [2.243, 1.184, 8.077], [7.773, 6.522, 7.762], [7.969, 6.671, 11.768], [3.672, 8.012, 11.999], [9.147, 3.828, 6.886], [1.614, 5.299, 5.628], [6.62, 3.215, 13.428], [8.038, 7.598, 5.425], [1.598, 0.23, 5.675], [6.657, 4.666, 9.021], [1.607, 3.85, 6.432], [4.051, 5.562, 8.944], [10.165, 6.702, 6.79], [6.602, 9.758, 5.904], [7.053, 1.238, 11.225], [1.216, 6.734, 6.351], [0.326, 3.288, 11.86], [1.044, 5.9, 12.725], [5.004, 9.84, 9.85], [2.69, 1.112, 6.507], [5.317, 5.448, 11.999], [2.273, 7.831, 11.258], [9.845, 8.647, 11.215], [4.628, 8.65, 10.864], [1.783, 2.613, 11.815], [8.066, 5.465, 8.942], [4.465, 2.908, 8.788], [8.366, 0.642, 11.95], [8.619, 6.443, 6.389], [5.19, 9.317, 8.275], [2.451, 5.576, 8.699], [8.099, 9.102, 6.055], [5.642, 4.753, 21.453], [4.173, 8.254, 22.84], [2.877, 3.007, 23.215], [1.999, 6.531, 19.547], [5.319, 10.003, 23.266], [9.379, 6.251, 18.762], [8.54, 10.969, 17.163], [8.172, 4.755, 21.263], [7.603, 0.728, 14.56], [6.759, 6.503, 21.744], [1.508, 3.006, 21.74], [1.478, 2.986, 19.701], [9.598, 9.54, 19.035], [9.419, 8.017, 16.794], [1.51, 10.005, 21.738], [0.474, 6.593, 16.883], [0.071, 3.003, 23.267], [2.476, 1.374, 18.906], [6.864, 4.76, 17.482], [2.878, 10.008, 23.213], [2.876, 6.51, 23.214], [4.173, 1.253, 22.843], [0.506, 3.063, 16.906], [2.908, 1.358, 14.694], [2.614, 4.57, 19.064], [9.407, 2.927, 15.687], [2.616, 2.736, 17.31], [7.059, 7.954, 17.472], [5.63, 6.492, 17.83], [2.923, 8.255, 21.256], [1.77, 10.081, 19.695], [5.318, 6.503, 23.266], [4.14, 2.814, 19.266], [8.127, 6.506, 23.219], [9.382, 3.215, 18.36], [7.772, 1.944, 15.995], [0.392, 4.756, 21.454], [6.214, 2.908, 14.987], [0.394, 8.256, 21.453], [0.071, 10.005, 23.266], [9.424, 8.255, 22.846], [0.642, 1.132, 17.767], [1.112, 4.831, 17.698], [8.129, 4.62, 19.024], [4.093, 10.691, 18.533], [8.784, 9.96, 13.709], [4.172, 4.753, 22.844], [8.173, 1.255, 21.261], [6.106, 1.622, 17.325], [8.129, 3.007, 23.22], [8.174, 8.254, 21.261], [10.294, 9.817, 17.028], [6.823, 10.26, 19.555], [6.76, 3.005, 21.746], [4.388, 8.043, 18.168], [7.722, 8.559, 14.366], [5.525, 6.555, 15.799], [2.922, 1.256, 21.257], [5.645, 1.255, 21.453], [9.425, 1.254, 22.844], [0.394, 1.255, 21.449], [1.508, 6.507, 21.74], [2.67, 8.391, 19.053], [5.319, 3.004, 23.27], [6.761, 10.005, 21.743], [5.58, 1.4, 19.254], [5.647, 8.254, 21.452], [9.423, 4.754, 22.847], [8.128, 10.008, 23.218], [8.397, 7.965, 18.979], [2.92, 4.755, 21.259], [0.07, 6.505, 23.268], [7.022, 2.878, 19.664], [1.372, 8.553, 17.541], [6.858, 6.453, 19.604], [7.872, 6.804, 15.434], [3.678, 4.065, 15.079], [8.507, 6.135, 13.158], [10.031, 4.461, 13.704], [4.077, 6.433, 12.42], [5.77, 9.709, 17.15], [9.981, 1.584, 10.747], [9.764, 5.658, 15.641], [4.797, 3.391, 16.797], [4.099, 5.186, 17.912], [1.948, 6.792, 15.658], [3.661, 6.236, 14.702], [1.202, 3.38, 14.936], [10.428, 10.167, 14.999], [9.012, 1.155, 19.227], [1.828, 10.222, 13.72]]}, "notes_on_the_results": {"known_limit": "Where our DFT code holds a lanthanide's 4f shell in the core, it uses pslibrary's PAW files with an added f projector. That projector was set by agreement with VASP, so a repeat in VASP isn't wholly independent. "}, "run_times": ["melt and quench of 2 cells with the learned potential PET-MAD, 64 runs (163 atoms): 2,611 to 8,496 s each on 4 vCPUs (AMD EPYC, Intel Xeon).", "r²SCAN relaxation in our DFT code, 128 runs (163 atoms): 133 to 1,072 s each on 16 vCPUs (AMD EPYC, Intel Xeon).", "HSE06 single point in our DFT code, 4 runs (163 atoms): 507 to 1,267 s each on 16 vCPUs (AMD EPYC, Intel Xeon)."]}